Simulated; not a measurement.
{"formula": "TiSi2", "space_group": "P6_222", "property": "electron–phonon coupling and superconductivity", "method": {"name": "Harmonic phonons and their coupling to the electrons by linear response in r²SCAN, without spin–orbit coupling, and then the isotropic Eliashberg equations, with an assumed μ* of 0.13, the conventional value (arXiv:cond-mat/9604124), which we take at the phonons' root mean square energy", "program": "dft", "known_error": "In our tests on 39 superconductors it gave 0.3 to 5.5 times the measured transition temperature, and typically 1.3 times, on 20 its λ was typically 1.5 times the value inferred from experiment, and a few metals that hardly superconduct, or don't, got transitions of up to 12 K."}, "notes": ["The mesh of phonons stands for a supercell 13 Å wide. The electrons' smearing of 0.4 eV, with which the phonons were calculated, can hide a weak charge-density wave. For the sums over the Fermi surface, the phonons and their coupling were interpolated onto a much denser mesh.", "A transition temperature of zero means that none was found down to 0.1 K.", "Our own script gets the gap at 0 K, which is Δ and not 2Δ, from the isotropic transition by Mitrović's fit, the coherence length from that gap, and the penetration depth from λ and the plasma energy, as means over directions for a crystal without defects."], "caution": "Some of these results are doubtful; see the notes after them.", "values": {"electron_phonon_coupling_lambda": 0.34, "lambda_by_the_element_that_moves": {"Ti": 0.11, "Si": 0.22}, "three_lowest_branches_share_of_lambda_percent": 14, "most_strongly_coupled_share_of_the_zone_that_gives_half_of_lambda_percent": 45, "superconducting_temperature_K": 0.12, "superconducting_temperature_at_other_mu_star_K": {"0.10": 0.46, "0.16": 0}, "superconducting_temperature_anisotropic_K": 0.13, "superconducting_temperature_by_mcmillans_formula_K": 0.14, "superconducting_temperature_by_allen_and_dynes_formula_K": 0.14, "superconducting_gap_meV": 0.019, "london_penetration_depth_nm": 45, "coherence_length_nm": 4900, "sommerfeld_coefficient_with_phonon_enhancement_mJ_per_K2_per_mol_of_formula_units": 3.7, "states_of_both_spins_at_fermi_level_per_eV_per_atom": 0.39, "plasma_energy_eV": 5.0, "root_mean_square_fermi_speed_1e6_m_per_s": 0.59, "coupling_weighted_logarithmic_mean_phonon_energy_meV": 31, "coupling_weighted_root_mean_square_phonon_energy_meV": 34, "lambda_times_mean_square_phonon_energy_meV2": 390, "phonon_energy_below_which_half_of_lambda_lies_meV": 33, "highest_phonon_energy_meV": 53}, "measured": ["Measured on TiSi2 (Fddd): Sommerfeld coefficient 1.12 mJ/(K² mol of atoms) (from 1.6 to 22 K, from the heat capacity, on a single crystal).", "Measured on TiSi2 (face-centred orthorhombic, Fddd): Sommerfeld coefficient 1.12 mJ/(K²·mol of atoms) (single crystal, low-temperature heat capacity).", "Measured on TiSi2 (Fddd): plasma energy 4.2 eV (optical).", "Measured on TiSi2 (Fddd): plasma energy 4.2 eV (Drude fit to optical constants)."], "structure": {"cell": {"a": 4.708, "c": 6.555}, "sites": [["Ti", "3c", 0.5, 0, 0], ["Si", "6i", 0.1615, 0.323, 0]], "relaxed_in": "r²SCAN", "starting_structure": "a calculated one from the Materials Cloud three-dimensional crystals database, as copied in the data set Massive Atomic Diversity"}, "ground_state": {"method": "r²SCAN", "program": "dft", "energy_above_hull_meV_per_atom": 38, "magnetic_order": "none"}, "notes_on_the_results": {"notes": ["The anisotropic transition temperature is from equations that let the gap vary over the Fermi surface, and follow the density of states away from the Fermi level. At a quarter of that temperature, the middle 90% of the states at the Fermi level have gaps of 0.015 to 0.023 meV, a spread of 40% of their mean. With a transition under 1 K, that spread is unsure, and isn't among the values.", "With an eighth of the points on the mesh for the Fermi surface, λ comes out 1% lower, and the transition within 0.1 K. The full mesh's density of states is within 3% of the converged one. The phonons' own mesh wasn't refined. At q = (0.5, 0, 0) and q = (0.5, 0, 0.5) in the reciprocal axes of the cell that is given, where a distortion would double the primitive cell, the phonons are merely interpolated, so an instability there could be missed.", "The remaining notes are on the crystal's structure and ground state.", "The crystal lies 38 meV per atom above another structure of this formula, one from the Materials Project in space group Cmcm.", "Another structure of this formula, a measured one (COD 1532210) in space group Fddd, lies 15 meV per atom below the crystal."]}, "run_times": {"this_property": ["r²SCAN single point, 2 runs (9 atoms): 7 s (100 k-points) and 15 s (968 k-points) on 4 vCPUs (AMD EPYC).", "r²SCAN relaxation (9 atoms, 384 k-points, 4 steps): 16 s on 4 vCPUs (AMD EPYC).", "r²SCAN DFPT electron–phonon coupling with its ground state, Boltzmann resistivity and Eliashberg equations (9 atoms, 486 k-points, 18-point q-mesh, 9,216-point fine k- and q-mesh): 55 min on 60 vCPUs (Intel Xeon).", "Together these used 55 vCPU-hours."]}}